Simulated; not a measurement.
{"formula": "Ba3V2O8", "space_group": "R-3m", "property": "lattice thermal conductivity", "of": {"temperature_K": 300}, "method": {"name": "the phonons' Boltzmann equation with three-phonon, four-phonon and isotope scattering, and wave-like tunnelling between branches, on forces from r²SCAN", "program": "The DFT code, phono3py 4.13 and FourPhonon 1.3, with our own scripts for the force constants", "known_error": "In our test of r²SCAN near 300 K on 7 crystals with such strongly damped phonons, it was typically a factor of 1.4 from the measured value, and mostly too low."}, "notes": ["The conductivity is a mean over directions, for the perfect lattice as it is at 0 K, whether or not that survives to this temperature.", "The force constants were fitted to the forces in 88 randomly displaced supercells, with Born charges found by perturbation theory with r²SCAN.", "The strongest bonds set the cubic forces' share, which says little of a loosely held atom.", "The carriers' medians are weighted by the heat that each mode carries, and that of the free path needn't be the product of the other two. These medians follow whichever modes still carry the heat, so more scattering can raise them.", "Branches are counted from the lowest at each wavevector.", "The phonons' mesh has 729 wavevectors, and a listed mode's share of the heat is that of all its equivalent wavevectors together. The modes nearest Γ also stand for the longer waves that the mesh misses, so their shares, and those of the lowest frequencies, depend on the mesh. The four-phonon rates are sampled at random, so the lifetime and share of a mode that is scattered mostly that way can be far off.", "Tunnelling between branches is in the conductivity, and is left out of the shares of the heat and of the medians. Tunnelling isn't calculated again for any figure in grains, with one isotope or without four-phonon scattering.", "The grains' walls are taken to scatter every phonon.", "Wavevectors q are in the reciprocal axes of the conventional cell.", "The remaining notes are on the crystal's structure and ground state.", "In our tests on thirteen oxides of pentavalent V, the gap in r²SCAN was from 13% narrower than the measured one to 30% wider, and more often wider."], "caution": "Some of these results are doubtful; see the notes after them.", "values": {"conductivity_W_per_m_K": 1.0, "conductivity_by_axis_W_per_m_K": {"a": 0.97, "b": 0.97, "c": 1.1}, "isotopically_pure_conductivity_W_per_m_K": 1.0, "conductivity_in_100_nm_grains_W_per_m_K": 0.95, "lattice_thermal_diffusivity_mm2_per_s": 0.5, "isochoric_heat_capacity_MJ_per_m3_K": 2.04, "heat_carriers": {"median_free_path_nm": 2.6, "median_speed_km_per_s": 2.0, "median_lifetime_ps": 1.4, "percent_of_heat_capacity_that_carries_half_the_heat": 2.1}, "frequency_below_which_heat_is_carried_cm-1": {"50%": 66, "90%": 363}, "percent_of_heat_by_frequency_cm-1": {"0 to 50": 37, "50 to 100": 29, "100 to 150": 13, "150 to 200": 6, "200 to 250": 1, "250 to 300": 0, "300 to 350": 3, "350 to 400": 7, "400 to 450": 1, "over 450": 4}, "percent_of_heat_by_branch": {"1": 12, "2": 21, "3": 9, "4": 6, "5": 11, "6": 5, "7 to 39": 37}, "modes_that_carry_the_most_heat": [{"branch": 2, "at": "q = (1/9, 0, 0)", "equivalent_wavevectors": 6, "frequency_cm-1": 20, "speed_km_per_s": 2.7, "lifetime_ps": 12, "percent_of_heat": 4.4}, {"branch": 2, "at": "q = (0, 1/9, 1/3)", "equivalent_wavevectors": 6, "frequency_cm-1": 24, "speed_km_per_s": 2.6, "lifetime_ps": 13, "percent_of_heat": 3.3}, {"branch": 1, "at": "q = (1/9, 0, 0)", "equivalent_wavevectors": 6, "frequency_cm-1": 17, "speed_km_per_s": 2.2, "lifetime_ps": 13, "percent_of_heat": 3.0}, {"branch": 3, "at": "q = (0, 0, 1/3)", "equivalent_wavevectors": 2, "frequency_cm-1": 29, "speed_km_per_s": 5.5, "lifetime_ps": 8.8, "percent_of_heat": 3.0}, {"branch": 1, "at": "q = (0, 1/9, 1/3)", "equivalent_wavevectors": 6, "frequency_cm-1": 20, "speed_km_per_s": 2.1, "lifetime_ps": 14, "percent_of_heat": 2.5}, {"branch": 1, "at": "q = (0, 0, 1/3)", "equivalent_wavevectors": 2, "frequency_cm-1": 14, "speed_km_per_s": 2.6, "lifetime_ps": 29, "percent_of_heat": 2.2}, {"branch": 2, "at": "q = (0, 0, 1/3)", "equivalent_wavevectors": 2, "frequency_cm-1": 14, "speed_km_per_s": 2.6, "lifetime_ps": 29, "percent_of_heat": 2.2}, {"branch": 2, "at": "q = (1/9, 0, 1/3)", "equivalent_wavevectors": 6, "frequency_cm-1": 25, "speed_km_per_s": 2.6, "lifetime_ps": 6.7, "percent_of_heat": 1.8}], "heat_capacity_weighted_anharmonic_linewidth_percent_of_frequency": 7.9, "that_linewidth_without_four_phonon_scattering_percent": 3.8, "cubic_forces_at_classical_thermal_displacements_percent_of_harmonic": 16, "four_phonon_percent_of_heat_carrying_phonons_scattering": 40, "tunnelling_percent_of_conductivity": 34}, "structure": {"cell": {"a": 5.79, "c": 21.345}, "sites": [["Ba", "3a", 0, 0, 0], ["Ba", "6c", 0, 0, 0.2051], ["V", "6c", 0, 0, 0.4072], ["O", "6c", 0, 0, 0.3277], ["O", "18h", 0.161, 0.839, 0.5657]], "relaxed_in": "r²SCAN", "starting_structure": "a measured one from the Crystallography Open Database"}, "ground_state": {"method": "r²SCAN", "program": "dft", "energy_above_hull_meV_per_atom": 0, "magnetic_order": "none"}, "notes_on_the_results": {"notes": ["The conductivity would be 73% higher without four-phonon scattering, and unchanged in the relaxation-time approximation.", "Our own correction for the longest sound waves, which phono3py's mesh samples poorly, gives 7% of the conductivity.", "At 300 K its phonons are strongly damped. Heat then also shifts their frequencies, which is left out, and can change the value by a third or more.", "The widths and the four-phonon share may be too high, and the conductivity too low, since the crystal has stiff bonds, with phonons up to 933 cm⁻¹, and where such bonds swing, as in a molecular ion, this method can overstate four-phonon scattering.", "A separate calculation of its harmonic spectrum, by frozen waves, found no imaginary mode at its own wavevectors."]}, "run_times": {"this_property": ["Drawing of randomly displaced supercells: 2 s on 4 vCPUs (Intel Xeon).", "r²SCAN single point, 26 runs: from 22 s (39 atoms, 2×2×2 k-mesh) to 66 s (52 atoms, 6 k-points) on 4 vCPUs, summing to 19 min.", "r²SCAN single point, 66 runs: from 14 s (39 atoms, 12 k-points) to 55 s (65 atoms, 12 k-points) on 16 vCPUs, summing to 28 min.", "r²SCAN DFPT permittivity and Born charges with their ground state (13 atoms, 4×4×4 k-mesh, 4×4×4 k-mesh for the field's response in a reduced basis): 2.2 min on 16 vCPUs (AMD EPYC).", "phono3py and FourPhonon, phonon Boltzmann transport with three-phonon scattering and randomly sampled four-phonon processes, after a fit of force constants to given forces (13 atoms, 729 three-phonon q-points): 4.7 min on 16 vCPUs (AMD EPYC).", "Together these used 11 vCPU-hours."]}}